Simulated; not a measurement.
{"formula": "Pb2ZrTiO6", "space_group": "Cm", "property": "dielectric response", "method": {"name": "r²SCAN perturbation theory, at 0 K", "program": "dft", "known_error": "In our tests of r²SCAN on salts of Pb or Bi, without spin–orbit coupling, the static permittivity was typically 17% from the measured one and up to 68% (12 crystals), and no electronic permittivity under 10 was compared with a measurement."}, "notes": ["r²SCAN can greatly overstate the polar distortion of a salt of Pb or Bi, and the frequencies and the static permittivity may then be well off.", "The indices and the reflectance, at normal incidence, hold well below the gap and above the vibrations, and the polarisability is by Clausius and Mossotti's relation. A single permittivity is a mean over directions, and the single index and the reflectance follow from the mean electronic permittivity. The principal indices are listed lowest first, and the birefringence is their spread.", "Tensors have x along a and y in the plane of a and b, and a Born tensor is that of the atom at its site's listed position, with a row for each direction of the field. An element's sites are numbered in the structure's order.", "The listed frequencies are harmonic, at Γ and transverse, with each degenerate set given once. Stability away from Γ wasn't calculated.", "The static permittivity is for a cell that keeps its shape, so it leaves out any part from a piezoelectric strain.", "The remaining notes are on the crystal's structure and ground state.", "In a wide-gap oxide of Ti, V, Nb, Ta, Mo or W, the gap in r²SCAN is typically 0 to 15% below the measured edge of absorption, by our tests.", "With spin–orbit coupling a gap in r²SCAN is usually too narrow, so it needn't be nearer the real one than the gap without."], "caution": "The crystal's structure or ground state is in some doubt; see the notes after the results.", "values": {"static_permittivity": 89.0, "electronic_permittivity": 5.79, "ionic_permittivity": 83.2, "refractive_index": 2.41, "principal_refractive_indices": [2.321, 2.435, 2.459], "birefringence": 0.137, "reflectance_below_the_gap": 0.17, "electronic_polarisability_Å3_per_formula_unit": 20.3, "static_permittivity_tensor": [[26.2, 0, 26.2], [0, 89.1, 0], [26.2, 0, 152]], "electronic_permittivity_tensor": [[5.41, 0, 0.1], [0, 6.04, 0], [0.1, 0, 5.91]], "born_charges_e": [{"site": "Pb1", "mean": 3.49, "tensor": [[3.29, 0, 0.21], [0, 3.57, 0], [0.01, 0, 3.62]]}, {"site": "Pb2", "mean": 3.49, "tensor": [[3.26, 0, -0.15], [0, 3.49, 0], [0.03, 0, 3.73]]}, {"site": "Zr", "mean": 5.94, "tensor": [[5.79, 0, 0.18], [0, 6.1, 0], [0.14, 0, 5.95]]}, {"site": "Ti", "mean": 5.23, "tensor": [[4.21, 0, 0.2], [0, 6.05, 0], [0.29, 0, 5.43]]}, {"site": "O1", "mean": -3.06, "tensor": [[-2.57, 0, 0.09], [0, -1.96, 0], [0.06, 0, -4.66]]}, {"site": "O2", "mean": -3.04, "tensor": [[-2.54, 0, -0.47], [0, -1.9, 0], [-0.44, 0, -4.67]]}, {"site": "O3", "mean": -2.9, "tensor": [[-2.51, 0.93, -0.02], [1.22, -4.05, 0.23], [-0.06, 0.24, -2.14]]}, {"site": "O4", "mean": -3.13, "tensor": [[-3.21, 1.23, -0.01], [1.2, -3.62, 0.19], [0.02, 0.18, -2.55]]}], "infrared_active_frequencies_cm-1": [33, 54, 74, 77, 99, 137, 141, 161, 176, 210, 219, 237, 246, 268, 275, 305, 313, 313, 334, 349, 468, 496, 515, 529, 563, 605, 718], "permittivity_that_each_adds": [0.03, 43.4, 0.01, 21.7, 0.11, 0.27, 1.2, 1.19, 0.4, 5.72, 0.57, 1.18, 1.17, 0.88, 0.15, 0.02, 1.32, 0.05, 0.06, 1.44, 0.02, 0.16, 0.95, 0.76, 0.2, 0.23, 0.0], "other_optical_frequencies_cm-1": [], "highest_polar_longitudinal_frequency_cm-1": 722}, "measured": ["Measured on PbZr0.5Ti0.5O3 (perovskite, P4mm): electronic permittivity 5.64 (film, spectroscopic ellipsometry).", "Measured on PbZr0.5Ti0.5O3 (alloy, P4mm): refractive index 2.54 (film, ellipsometry at 633 nm).", "Measured on PbZr0.5Ti0.5O3 (alloy): static permittivity 625 (bulk ceramic).", "Measured on PbZr0.5Ti0.5O3 (alloy): static permittivity 1800."], "structure": {"cell": {"a": 5.962, "b": 5.804, "c": 7.983, "beta": 90.44}, "sites": [["Pb", "2a", 0, 0, 0], ["Pb", "2a", 0.001, 0, 0.5207], ["Zr", "2a", 0.4454, 0, 0.2727], ["Ti", "2a", 0.4693, 0, 0.7731], ["O", "2a", 0.3984, 0, 0.0136], ["O", "2a", 0.4001, 0, 0.5399], ["O", "4b", 0.1559, 0.2506, 0.7797], ["O", "4b", 0.1641, 0.2363, 0.2844]], "relaxed_in": "r²SCAN", "starting_structure": "a calculated one from the Materials Project"}, "ground_state": {"method": "r²SCAN", "program": "dft", "energy_above_hull_meV_per_atom": 29, "magnetic_order": "none"}, "notes_on_the_results": {"notes": ["Of the 83.2 that the ions add to the mean permittivity, 43.4 comes from the vibration at 54 cm⁻¹ (kinetic energy 49% O, 34% Pb and 11% Zr) and 21.7 from that at 77 cm⁻¹ (48% O, 34% Pb and 13% Zr). The polar vibrations' mean frequency, weighted by what each adds and taken over inverse squares, is 66 cm⁻¹.", "The lowest optical vibration's kinetic energy is 95% Pb, and the highest one's 99% O.", "The remaining notes are on the crystal's structure and ground state.", "The crystal's relaxation began in space group P1 with 10 atoms in the primitive cell, and ended within 0.03 Å of the higher symmetry of space group Cm.", "Another structure of this formula, one from the Materials Project in space group P4mm, lies 8 meV per atom below the crystal."]}, "run_times": {"this_property": ["r²SCAN DFPT Γ-point phonons, permittivity and Born charges with their ground state (10 atoms, 64 k-points, 64-point k-mesh for the density and further k-points of its own for the field's response): 26 s on 16 vCPUs (AMD EPYC).", "r²SCAN DFPT Γ-point phonons with their ground state (10 atoms, 280 k-points): 73 s on 16 vCPUs (AMD EPYC).", "Together these used 26 vCPU-minutes."]}}